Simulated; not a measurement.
{"formula": "Ni3Si", "space_group": "Pm-3m", "property": "barrier to an atom's migration", "of": {"atom": "Ni", "mechanism": "vacancy", "path": "the easiest"}, "method": {"name": "r²SCAN in a supercell, on paths from nudged elastic bands in the learned potential PET-MAD", "program": "The DFT code, with UPET 0.3.1 and ASE 3.30 for the paths", "known_error": "For vacancies in eight pure metals in our tests, plain r²SCAN missed measured barriers by 0.12 eV on average."}, "notes": ["The barrier is the least energy, above the lowest form of one isolated vacancy, at which the hops that were found join into an endless path. The energy to make the vacancy, its binding to other defects, and zero-point motion are left out.", "The supercell has 64 atoms and repeats every 9.8 Å, with the crystal's lattice held. The vacancy is neutral, since the crystal is a metal.", "The potential's own figures, the neighbours at the saddle and the size corrections come from structures that the learned potential PET-MAD relaxed and DFT didn't. The potential was trained on r²SCAN.", "For the vacancy and the saddle, DFT's energy is that of a structure which the potential relaxed and DFT didn't, since DFT's forces on it were already small. Only hops between Ni's own sites were tried, though in an alloy a path through another element's may be lower.", "Each energy has its own size correction, for the strain between the defect and its periodic copies, which the potential finds in a cell of 256 atoms.", "The search follows a limited number of forms and hops, and can miss a lower path.", "Fixed settings of the search for hops, unless a run says otherwise: BFGS relaxes the defect's forms to 0.015 eV/Å or for 150 steps, whichever comes first. Each hop is first relaxed halfway along, in up to 5 of the roomiest ways past the atoms in between. Only hops that may bear on a barrier, and a few more, get a band, by one of those ways. Another way gets one only if its middle lies below that band's top, so a lower way can be missed. A band starts with 5 to 9 images between its ends, and has springs of 1 eV/Å² and the improved tangent. FIRE moves it to 0.3 eV/Å or for 25 steps, and then, with its top image climbing and looser limits for the others, to 0.04 eV/Å or for 80 steps. A band that passes a resting place is split there. A top image that hasn't settled is then moved on its own, by BFGS. A hop is given up if its ends relax to other places, if over 0.12 eV/Å is left on its top image, or if an atom jumps over 2.2 Å between images. In a larger cell BFGS relaxes each form and saddle to 0.01 eV/Å or for 110 steps, with a saddle kept from moving along its band. Any band still running 120 minutes into the search is stopped, and so is any relaxation at 180 minutes.", "Fixed settings of DFT's correction of a hop: it takes up to 10 quasi-Newton steps, which start from the potential's force constants and move no atom over 0.2 Å. They end once the next is predicted to change the energy by under 0.02 eV, or 0.06 after the last that is allowed, and that change is added. A saddle whose first forces reach 0.15 eV/Å (rms) is also tested by a step off it, if any step is left."], "caution": "The crystal's structure or ground state is in some doubt; see the notes after the results.", "structure": {"cell": {"a": 3.464}, "sites": [["Ni", "3c", 0, 0.5, 0.5], ["Si", "1a", 0, 0, 0]], "relaxed_in": "r²SCAN", "starting_structure": "a calculated one from the Materials Project"}, "values": {"barrier_eV": 1.1, "path_crosses_the_crystal": "in all three directions", "hops_calculated_in_DFT": [{"between": "two Ni sites", "length_Å": 2.45, "direction": "along ⟨110⟩", "saddle_above_the_lowest_form_eV": 1.1}], "neighbours_of_the_moving_atom": {"at_the_limiting_saddle": "2 Si at 2.21 Å and 6 Ni at 2.34 to 2.74 Å", "nearest_other_atom_there": "Ni at 3.05 Å", "nearest_Si_there_had_they_not_moved": "2.03 Å", "nearest_Si_when_it_is_on_its_lattice_site": "4 at 2.45 Å"}, "size_correction_in_the_barrier_eV": 0.08, "by_the_learned_potential_alone": {"barrier_eV": 0.98, "energies_along_the_limiting_hop_without_size_correction_eV": [0.0, 0.21, 0.65, 0.9, 0.64, 0.2, 0.0], "limiting_hop_bows_by_Å": 0.1}}, "ground_state": {"method": "r²SCAN", "program": "dft", "energy_above_hull_meV_per_atom": 0, "magnetic_order": "none"}, "notes_on_the_results": {"notes": ["On the potential's vacancy and saddle, r²SCAN found forces of 0.04 eV/Å (rms), for which the change from relaxing, under 0.02 eV, was only estimated.", "Of 3 candidate hops, the potential has a finished band for 1. Those with no finished band include one of 3.46 Å along ⟨100⟩, whose roughly relaxed middle lies at 3.05 eV.", "In the supercell the potential has 0.90 eV for the saddle that limits its own easiest path, and on the same structures, with no atom moved, a second potential, PET-OMat, has 0.80 eV.", "The remaining notes are on the crystal's structure and ground state.", "Learned potentials relaxed some other structures of this formula and put them higher, and DFT didn't calculate them, so one may still be lower."]}, "run_times": {"this_property": ["The learned potential PET-MAD, relaxations and nudged elastic bands for a vacancy's hops, then single points of the smaller cell in PET-OMat (63 atoms, at least 1 path, minima and saddles relaxed again with 255 atoms): 94 s on 16 vCPUs (Intel Xeon).", "The learned potential PET-MAD, finite-difference Hessian to precondition DFT's steps, 2 runs (63 atoms): 50 s each on 4 vCPUs (Intel Xeon).", "r²SCAN single point, 2 runs (63 atoms, 5×5×5 k-mesh): 38 s to 2.5 min each on 16 vCPUs (AMD EPYC).", "Together these used 81 vCPU-minutes."]}}